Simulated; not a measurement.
{"formula": "Sc3MgRu4", "space_group": "R-3m", "property": "plasma frequency and Fermi velocity", "method": {"name": "r²SCAN", "program": "The DFT code and BoltzTraP2 26.3.1", "known_error": "In our tests on 28 metals, its plasma frequencies missed the measured ones by 13% in the median and were mostly too high, most of all in the magnets Fe and FeSn, at 1.7 and 2.6 times the measured."}, "notes": ["BoltzTraP2 interpolated the bands from 3818 irreducible k-points. The sums over the Fermi surface are at 300 K, without spin–orbit coupling. The plasma frequency is Drude's, unscreened. All electrons are taken to have one mean free path λ, which isn't calculated. Correlations that make electrons heavier are left out."], "structure": {"cell": {"a": 4.49, "c": 21.923}, "sites": [["Sc", "3a", 0, 0, 0], ["Sc", "6c", 0, 0, 0.2479], ["Mg", "3b", 0, 0, 0.5], ["Ru", "6c", 0, 0, 0.125], ["Ru", "6c", 0, 0, 0.375]], "relaxed_in": "r²SCAN", "starting_structure": "a calculated one from the Alexandria database"}, "values": {"plasma_frequency_eV": 4.28, "rms_fermi_velocity_1e5_m_per_s": 3.55, "resistivity_times_mean_free_path_1e-16_ohm_m2": 10.9, "lowest_plasma_frequency_eV": 4.1, "highest_plasma_frequency_eV": 4.37, "resistivity_times_mean_free_path_along_best_axis_1e-16_ohm_m2": 10.6, "resistivity_times_mean_free_path_along_worst_axis_1e-16_ohm_m2": 11.4}, "ground_state": {"method": "r²SCAN", "program": "dft", "energy_above_hull_meV_per_atom": 88, "magnetic_order": "none"}, "notes_on_the_results": {"notes": ["The plasma frequency is 4.37 eV in the ab plane and 4.10 along c, with a root mean square of 4.28. On their own k-mesh, these sums have 0.89 states per eV and atom at the Fermi level.", "The resistivity times λ is 10.6 × 10⁻¹⁶ Ω m² in the ab plane and 11.4 along c, with a harmonic mean of 10.9."]}, "run_times": {"this_property": ["r²SCAN single point with band energies, 2 runs (8 atoms, 392 k-points): 27 s (bands at 169 k-points) and 29 s (bands at 88 k-points) on 4 vCPUs (Intel Xeon).", "r²SCAN single point with band energies, 9 runs (8 atoms, 392 k-points): from 15 s (bands at 320 k-points) to 46 s (bands at 1,248 k-points) on 16 vCPUs (Intel Xeon), summing to 3.8 min.", "BoltzTraP2, band interpolation and Boltzmann transport, 4 runs (8 atoms, 7 bands): from 6 s (88 irreducible k-points) to 11 s (1,248 irreducible k-points) on 4 vCPUs (AMD EPYC), summing to 30 s.", "BoltzTraP2, band interpolation and Boltzmann transport (8 atoms, 7 bands, 3,818 irreducible k-points): 57 s on 32 vCPUs (AMD EPYC).", "Together these used 97 vCPU-minutes."]}}